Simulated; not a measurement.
{"formula": "Ga3HfBr7", "space_group": "Cm", "property": "spin–orbit splittings at the band edges", "method": {"name": "r²SCAN with spin–orbit coupling", "program": "dft", "known_error": "In our tests on 11 semiconductors with no atom heavier than tellurium, r²SCAN's split-off energies were typically 5% under the measured ones (in Carrier and Wei, arXiv:cond-mat/0403409), while its gaps are usually too narrow, and its spin splittings have had only one test against measurement (Sakano et al., arXiv:1205.3005)."}, "notes": ["The bands, and so the gap, were made self-consistent with spin–orbit coupling, with no atom moved.", "Coordinates of k are in the reciprocal axes of the conventional cell.", "The remaining notes are on the crystal's structure and ground state.", "The gap of a halide in r²SCAN+rVV10 is typically 25 to 35% too narrow, by our tests."], "caution": "The crystal's structure or ground state is in some doubt; see the notes after the results.", "structure": {"cell": {"a": 10.205, "b": 10.286, "c": 6.972, "beta": 111.79}, "sites": [["Ga", "2a", 0, 0, 0], ["Ga", "4b", 0.0554, 0.2447, 0.4654], ["Hf", "2a", 0.5667, 0, -0.0362], ["Br", "2a", 0.0675, 0, 0.677], ["Br", "2a", 0.4194, 0, 0.1925], ["Br", "2a", 0.7089, 0, 0.7093], ["Br", "4b", 0.2357, 0.3192, 0.1737], ["Br", "4b", 0.4036, 0.1809, 0.7294]], "relaxed_in": "r²SCAN+rVV10", "starting_structure": "a calculated one from the Alexandria database"}, "values": {"r²SCAN_gap_without_the_coupling_eV": 2.56, "r²SCAN_gap_with_the_coupling_eV": 2.48, "valence_top_at": "near k = (0.25, 0.04, 0.02)", "conduction_bottom_at": "near k = (0.44, 0.52, −0.33)", "valence_spin_splitting_meV": 19, "conduction_spin_splitting_meV": 80}, "ground_state": {"method": "r²SCAN+rVV10", "program": "dft", "energy_above_hull_meV_per_atom": 80, "magnetic_order": "none"}, "notes_on_the_results": {"notes": ["Without the coupling, neither edge is a threefold level that lies clear of the other bands, so no split-off energy is given.", "Spins at the valence edge: the band's two branches lie 19 meV apart. The edge lies 0.176 Å⁻¹ from Γ, where time reversal makes them meet, and 9.9 meV higher than the band there. Near Γ they part by 2αk, with α of 0.21 eV Å along [0 1 0], 0.06 roughly along [2 0 3], and next to nothing at right angles to both. But the edge lies in a direction in which they part far less, so it has been moved by something else, and no linear coefficient describes it.", "Spins at the conduction edge: the band's two branches lie 80 meV apart. The edge lies 0.152 Å⁻¹ from the zone-boundary point k = (0.5, 0.5, −0.5), where time reversal makes them meet, and 42 meV lower than the band there. The mean of the two branches is lower at the edge too, and without the coupling the edge already lies 0.16 Å⁻¹ from that point. So it has been moved by something besides the splitting, and no linear coefficient describes it. Close to that point the band's branches part by 2αk, with α of 0.48 eV Å roughly along [0 2 3] and 0.06 across it, which doesn't count as the edge's.", "The remaining notes are on the crystal's structure and ground state.", "The crystal's relaxation moved far from the starting structure.", "The crystal's strongest bonds, judged by their lengths, formed layers before its relaxation, and now form a three-dimensional network."]}, "run_times": {"this_property": ["r²SCAN single point, 2 runs (11 atoms): 24 s (36 k-points) and 36 s (120 k-points) on 4 vCPUs (Intel Xeon).", "r²SCAN single point with band energies (11 atoms, 36 k-points, bands at 73 k-points): 20 s on 16 vCPUs (Intel Xeon).", "r²SCAN single point with band energies, 2 runs (11 atoms, 36 k-points): 26 s (bands at 15 k-points) and 36 s (bands at 45 k-points) on 4 vCPUs (Intel Xeon).", "r²SCAN+SOC single point with band energies (11 atoms, 36 k-points, with a search for the band edges over many further k-points): 85 s on 16 vCPUs (Intel Xeon).", "Together these used 36 vCPU-minutes."]}}